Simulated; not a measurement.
{"formula": "RbSb2", "space_group": "C2/m", "property": "point defect", "of": {"defect": "Rb vacancy"}, "method": {"name": "r²SCAN+rVV10 supercell at one k-point, searched from several starting structures in PBEsol, corrected for its size, and set against HSE06's band edges", "program": "VASP 6.6.1, with our DFT code for the band edges and the permittivity, and pydefect 0.10.1 for the correction"}, "notes": ["Charges from +3 to −1 were calculated, in a supercell of 48 atoms whose images lie 12.0 Å apart. There, at one mean-value k-point, away from Γ, VASP relaxed eight defect structures with PBEsol, and then, with r²SCAN+rVV10, the best at each charge that the defect held. A relaxation stops, often at its first step in the second functional, once it is predicted to gain under 4 meV more in the first or 8 meV in the second, and that gain is counted. One that runs out of steps may have up to 50 meV left. The size correction (after Kumagai and Oba) uses a static permittivity of 7.3 to 12.7 by axis.", "The remaining notes are on the crystal's structure and ground state.", "Without spin–orbit coupling, a narrow gap in r²SCAN+rVV10 of a compound of Sb, Te, Hg or Tl can be too wide as well as too narrow."], "values": {"host_band_gap_eV": 0.88, "stable_charges": [0, -1], "transition_levels": [{"charges": "0/-1", "above_valence_band_eV": 0.08, "below_conduction_band_eV": 0.8, "kind": "shallow acceptor"}], "formation_energy_with_fermi_level_at_valence_band_top_eV": {"0": 0.93, "-1": 1.01}, "formation_energy_with_fermi_level_in_mid_gap_eV": 0.57, "growth_for_these_energies": {"favours_the_defect": "most", "chemical_potentials_from_elements_at_0_K_eV": {"Rb": -1.2}, "in_equilibrium_with": ["elemental Sb"]}, "opposite_growth": {"chemical_potentials_from_elements_at_0_K_eV": {"Rb": -1.07}, "in_equilibrium_with": ["solid RbSb from the Materials Project"], "adds_to_formation_energy_eV": 0.13}}, "structure": {"cell": {"a": 13.911, "b": 4.166, "c": 8.592, "beta": 105.25}, "sites": [["Rb", "4i", 0.1637, 0, 0.1993], ["Sb", "4i", 0.0968, 0, 0.6093], ["Sb", "4i", 0.4331, 0, 0.1847]], "relaxed_in": "r²SCAN+rVV10", "starting_structure": "a calculated one from the Materials Project"}, "ground_state": {"method": "r²SCAN+rVV10", "program": "our DFT code", "energy_above_hull_meV_per_atom": 0, "magnetic_order": "none"}, "notes_on_the_results": {"notes": ["Aligned by the mean electrostatic potential, HSE06's valence-band top lies 0.16 eV below r²SCAN+rVV10's, and its conduction-band bottom 0.13 eV above r²SCAN+rVV10's, whose gap is 0.59 eV with the supercell's settings. These values leave out spin–orbit coupling, which narrows the ground state's gap by 0.05 eV. Unless it is said below, a deep level stays put while those edges move, so its depth changes by that edge's shift.", "The level (0/−1) is shallow: no deeper state of its hole was found by a search that began in PBEsol, and a hydrogen-like model with a calculated band mass of 0.66 free-electron masses binds it by roughly 0.082 eV.", "At a charge of −1, its 9 nearest Sb (at first 3.78 to 4.36 Å away) move by under 0.05 Å on average, and its 2 nearest Rb (at first 4.17 Å away) move about 0.3 Å inwards."], "on_the_method": {"known_error": "This sort of defect wasn't checked systematically, but donors' levels deeper than 0.1 eV were 0.4 eV from measured ones on average, and anion vacancies' 0.6 eV; formation energies were 0.5 eV off for Schottky and Frenkel pairs, nearly all in halides, and a like calculation of neutral oxygen vacancies was 0.8 eV off."}}, "run_times": {"this_property": ["Our DFT code, r²SCAN single point, 2 runs (6 atoms): 6 s (36 k-points) and 29 s (200 k-points) on 4 vCPUs.", "Our DFT code, r²SCAN single point with band energies (6 atoms, 120 k-points, bands at 168 k-points): 10 s on 16 vCPUs (AMD EPYC).", "Our DFT code, r²SCAN single point with band energies (6 atoms, 120 k-points, bands at 35 k-points): 13 s on 4 vCPUs (AMD EPYC).", "Our DFT code, HSE06 single point with band energies (6 atoms, 80 k-points, bands at 4 k-points): 2.6 min on 16 vCPUs (AMD EPYC).", "Our DFT code, r²SCAN single point with band energies (6 atoms, 96 k-points, bands at 4 k-points): 10 s on 4 vCPUs (AMD EPYC).", "Our DFT code, r²SCAN DFPT Γ-point phonons, permittivity and Born charges with their ground state (6 atoms, 120 k-points, 605-point k-mesh for the density and further k-points of its own for the field's response): 52 s on 16 vCPUs (AMD EPYC).", "pydefect, finite-size charge corrections, 7 runs: 2 to 3 s each on 4 vCPUs (AMD EPYC), summing to 18 s.", "Its runs, timed or not, include those on the perfect crystal, and any on an element, but not those behind its hull of competing phases."]}}